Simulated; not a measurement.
{"formula": "Na3Cr3TaS8", "space_group": "C2/m", "property": "relaxed structure and formation energy", "method": {"name": "r²SCAN", "program": "dft", "known_error": "On magnetic metals in our tests, it missed measured formation enthalpies by 0.08 eV per atom and volumes by 2% on average. Its competing phases and elements may have used any of our builds. Put on one zero, their energies agreed within 0.13 meV per atom in nine of ten, but about one magnetic run in fifty ended in another state."}, "notes": ["A learned potential took the relaxation's first steps, and DFT finished it. No distortion of lower symmetry was looked for, except any that an order of spins or orbitals brings, so the crystal may be unstable against one.", "The values with spin–orbit coupling rest on a further run, with no atom moved and the spins started along c. All the others leave it out.", "The hull is built from a list of measured and predicted phases of these elements, in the same method. Most of those were relaxed by a learned potential and then loosely by DFT, which in a few left the potential's cell as it was.", "In our tests the cohesive energies of 22 transition metals missed by 0.4 eV per atom on average, and a compound carries its elements' errors in proportion.", "The states at the Fermi level are averaged over about 0.1 eV.", "A label such as Na1 counts that element's sites, in the structure's order.", "Our list of phases has no other structure of this formula, so none was compared.", "Without a U, r²SCAN can turn an insulating sulfide or selenide with moments into a metal, as r²SCAN did GaV₄S₈ in our tests, though most such metals had no gap in HSE06 either.", "r²SCAN can give a metal moments that are too large, or that the real one lacks, and can choose the wrong order."], "structure": {"cell": {"a": 26.849, "b": 7.04, "c": 12.128, "beta": 98.44}, "sites": [["Na", "2a", 0, 0, 0], ["Na", "2d", 0, 0.5, 0.5], ["Na", "4e", 0.25, 0.25, 0], ["Na", "4f", 0.25, 0.25, 0.5], ["Na", "4i", 0.2479, 0, 0.7512], ["Na", "8j", 0.0009, 0.2449, 0.745], ["Cr", "4i", 0.1249, 0, 0.3733], ["Cr", "4i", 0.3747, 0, 0.1271], ["Cr", "8j", 0.1246, 0.2499, 0.1254], ["Cr", "8j", 0.1254, 0.2509, 0.6256], ["Ta", "4i", 0.1245, 0, 0.8946], ["Ta", "4i", 0.3741, 0, 0.6451], ["S", "4i", 0.0742, 0, 0.1912], ["S", "4i", 0.0764, 0, 0.6947], ["S", "4i", 0.1746, 0, 0.5567], ["S", "4i", 0.1788, 0, 0.0714], ["S", "4i", 0.3256, 0, 0.445], ["S", "4i", 0.326, 0, 0.9425], ["S", "4i", 0.4255, 0, 0.3091], ["S", "4i", 0.4296, 0, 0.8202], ["S", "8j", 0.0725, 0.2586, 0.9448], ["S", "8j", 0.0757, 0.2492, 0.4405], ["S", "8j", 0.1755, 0.2505, 0.8104], ["S", "8j", 0.1782, 0.2433, 0.304]], "relaxed_in": "r²SCAN", "before_relaxation": {"source": "a calculated one from the Alexandria database", "space_group": "R-3m", "cell": {"a": 7.004, "c": 20.141}, "sites": [["Na", "9d", 0.5, 0, 0.5], ["Cr", "9e", 0.5, 0, 0], ["Ta", "3a", 0, 0, 0], ["S", "6c", 0, 0, 0.2678], ["S", "18h", 0.1621, 0.8379, 0.5982]]}}, "values": {"formation_energy_eV_per_atom": -1.22, "energy_above_hull_meV_per_atom": 41, "cohesive_energy_eV_per_atom": 4.24, "band_gap_eV": 0.0, "states_at_fermi_level_per_eV_per_atom": 0.13, "unenhanced_sommerfeld_coefficient_mJ_per_K2_per_mol_of_atoms": 0.3, "density_g_per_cm3": 3.88, "volume_Å3_per_atom": 18.9, "magnetic_order": "ferrimagnetic", "kind_of_order_is_decided_in_this_method": true, "net_moment_μB_per_formula_unit": 1.0, "formation_energy_with_spin_orbit_eV_per_atom": -1.219, "band_gap_with_spin_orbit_eV": 0.0, "states_at_fermi_level_with_spin_orbit_per_eV_per_atom": 0.13, "dimensions_of_bonding": 3, "is_polar": false, "nearest_neighbours_Å": {"Cr–S": 2.4, "Ta–S": 2.41, "Na–S": 2.8}, "neighbours": {"Na1, Na3, Na4, Na5 and Na6": "6 S at 2.80 to 2.89 Å [NaS₆ octahedron, angles 75 to 107°]", "Na2": "6 S (2 at 2.83 and 4 at 2.86 Å) [NaS₆ octahedron, angles 76 to 104°]", "Cr1, Cr2, Cr3 and Cr4": "6 S at 2.40 to 2.46 Å [CrS₆ octahedron, angles 86 to 94°]", "Ta1 and Ta2": "6 S at 2.41 to 2.58 Å [TaS₆ octahedron, angles 81 to 97°]", "S1, S3, S6 and S7": "3 Cr at 2.42 to 2.43 Å and 3 Na at 2.82 to 2.89 Å", "S2, S4, S5, S8, S9, S10, S11 and S12": "2 Cr at 2.40 to 2.46 Å, 1 Ta at 2.41 to 2.58 Å and 2 Na at 2.80 to 2.87 Å"}, "shortest_distances_of_other_pairs_Å": {"Cr–Ta": 3.29, "Na–Na": 3.45, "Cr–Cr": 3.47, "Na–Ta": 3.75, "Na–Cr": 3.83}, "lowest_mixture_of_other_formulas": [{"formula": "NaCrS2", "space_group": "R-3m", "share_of_atoms": 0.733, "formation_energy_eV_per_atom": -1.269, "structure_is_from": "the Materials Project"}, {"formula": "NaTa3S6", "space_group": "P6_3/mcm", "share_of_atoms": 0.167, "formation_energy_eV_per_atom": -1.336, "structure_is_from": "our own calculations"}, {"formula": "CrTaS4", "space_group": "C2", "share_of_atoms": 0.1, "formation_energy_eV_per_atom": -1.081, "structure_is_by_analogy": true}], "energy_above_that_mixture_meV_per_atom": 41}, "notes_on_the_results": {"notes": ["The crystal's relaxation began in space group R-3m with 15 atoms in the primitive cell, and didn't keep that symmetry.", "Through its 6 S, each Na shares edges with 4 Na, 4 Cr and 2 Ta, and corners with 6 Cr. Through its 6 S, each Cr shares edges with 4 Na, 4 Cr and 2 Ta, and corners with 6 Na. Through its 6 S, each Ta shares edges with 6 Na and 6 Cr.", "The formation energy is relative to bcc Na, antiferromagnetic bcc Cr, bcc Ta and orthorhombic S₈.", "Against the structure on which the magnetic orders were first compared, the lowest one's relaxation shifts atoms by up to 0.25 Å.", "Its Fermi level lies about 0.4 eV above a gap of about 0.9 eV, with 4 electrons between them for every 60 atoms."]}, "run_times": {"relaxation_and_ground_state": ["The learned potential PET-OMat, first guess at the structure, which DFT may not use (15 atoms): 11 s on 4 vCPUs (Intel Xeon).", "r²SCAN single point, 2 runs (15 atoms, spin-polarised): 35 s (5×5×5 k-mesh, light settings) and 47 s (50 k-points) on 4 vCPUs (Intel Xeon).", "r²SCAN relaxation, 3 runs (spin-polarised): from 15 s (15 atoms, 162 k-points, 6 steps) to 6.9 min (60 atoms, 100 k-points, 10 steps) on 16 vCPUs (Intel Xeon), summing to 9.0 min.", "r²SCAN single point, 3 runs (15 atoms, light settings): from 9 s (5×5×5 k-mesh) to 17 s (5×5×5 k-mesh, spin-polarised) on 4 vCPUs (Intel Xeon), summing to 41 s.", "r²SCAN single point, 15 runs (spin-polarised): from 6 s (30 atoms, 64 k-points, light settings) to 25 min (60 atoms, 100 k-points) on 16 vCPUs, summing to 37 min.", "r²SCAN single point with band energies, 2 runs (60 atoms, 100 k-points, spin-polarised): 3.4 min (bands at 18 k-points) and 6.6 min (bands at 85 k-points) on 16 vCPUs (Intel Xeon).", "r²SCAN single point with density of states (60 atoms, 16 k-points, 128-point k-mesh for the density of states, spin-polarised): 2.1 min on 16 vCPUs (Intel Xeon).", "r²SCAN+SOC single point with density of states (60 atoms, 16 k-points, 128-point k-mesh for the density of states): 7.1 min on 16 vCPUs (Intel Xeon).", "Together these used 18 vCPU-hours."]}}